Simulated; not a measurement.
{"formula": "Ba3Ge2Si2", "space_group": "C2/m", "property": "orbital make-up of the electronic states", "method": {"name": "r²SCAN, with Löwdin's projections of the states", "program": "our DFT code", "known_error": "In our tests on 61 crystals, our DFT code and VASP agreed within 0.05 eV on a centre and 1 point on a share nine times in ten, but another choice of orbitals often changes a share by 10 to 60% of itself, and typically moves a centre by 0.1 eV, or by 0.3 for an early metal's d and 0.7 for a metal's p."}, "notes": ["Our DFT code projects the states on free atoms' orbitals, made orthogonal by Löwdin's method, and our own script averages over energy, so counts and shares are approximate.", "A shell's centre is the mean energy of the middle 80% of its filled states, over all its element's atoms, and its marks are the means around their 10% and 90% points. Its count includes its share of the bonds, so a formally empty shell has one too.", "Energies are from the Fermi level, and states are counted down to −17 eV. A shell may have gaps between its marks, so its centre is a mean and needn't be a level. Weight in a distant band can pull a mark far out, and the centre too.", "Densities of states are of both spins, and are converged to about 5%, except beside narrow peaks and in dips. Those at the Fermi level are averaged over about 0.1 eV, so beside a steep edge they take in its tail.", "The rest of the states lies in shells that aren't named, such as most elements' outer s, or in no orbital, as between the atoms. Most metals' empty p shells aren't projected on, so their neighbours' counts and shares take in part of that weight.", "The empty d shell of Ba is projected on for the shares, and not for the counts.", "The d shell of Ba is wide enough to take in part of the neighbours' states, so its weight at the Fermi level can be too high.", "These states are calculated without spin–orbit coupling, which would split Ba 5p."], "caution": "The crystal's structure or ground state is in some doubt; see the notes after the results.", "structure": {"cell": {"a": 12.149, "b": 4.467, "c": 9.234, "beta": 120.93}, "sites": [["Ba", "2a", 0, 0, 0], ["Ba", "4i", 0.169, 0, 0.631], ["Ge", "4i", 0.4849, 0, 0.7035], ["Si", "4i", 0.3058, 0, 0.0562]], "relaxed_in": "r²SCAN", "starting_structure": "a calculated one from the Alexandria database"}, "values": {"filled_shells": {"Ba 5p": {"electrons_per_atom": 6.0, "centre_eV": -13.77, "lower_mark_eV": -14.3, "upper_mark_eV": -13.1}, "Ge 4s": {"electrons_per_atom": 1.6, "centre_eV": -7.86, "lower_mark_eV": -9.8, "upper_mark_eV": -4.4}, "Ge 4p": {"electrons_per_atom": 3.7, "centre_eV": -1.63, "lower_mark_eV": -5.2, "upper_mark_eV": -0.4}, "Si 3p": {"electrons_per_atom": 3.2, "centre_eV": -3.1, "lower_mark_eV": -8.3, "upper_mark_eV": -0.8}}, "states_at_the_fermi_level_per_eV_per_atom": 0.32, "mean_states_per_eV_per_atom_in_ranges_from_the_fermi_level": {"−1.5 to 0 eV": 0.59, "−0.3 to 0 eV": 0.36, "0 to 0.3 eV": 0.39, "0 to 1.5 eV": 0.48}, "shares_at_the_fermi_level_percent": {"Ge 4p": 43, "Ba 5d": 34, "Si 3p": 14, "Ge 4s": 1, "the rest": 8}, "states_at_the_fermi_level_per_eV_per_atom_of_its_element": {"Ba 5d": 0.25, "Ge 4s": 0.01, "Ge 4p": 0.48, "Si 3p": 0.16}}, "ground_state": {"method": "r²SCAN", "program": "our DFT code", "energy_above_hull_meV_per_atom": 58, "magnetic_order": "none"}, "notes_on_the_results": {"notes": ["Within 1.5 eV of the Fermi level the density of states, per eV and atom and averaged over about 0.1 eV, is highest (0.80) at −0.85 eV. It stays above half of that from −2.23 to −0.23 eV, which reaches beyond those 1.5 eV. Within 1.5 eV of the Fermi level it is lowest (0.30) at −0.05 eV.", "The remaining notes are on the crystal's structure and ground state.", "Another structure of this formula, one from OQMD in space group Immm, lies 32 meV per atom below the crystal."]}, "run_times": {"this_property": ["Our DFT code, r²SCAN single point with density of states, 2 runs (7 atoms, 9×9×9 k-mesh, 17×17×17 k-mesh for the density of states): 48 s to 1.7 min each on 16 vCPUs.", "Of these, the runs added for the analysis of the shells (methods run: r²SCAN) used 27 vCPU-minutes.", "Of these, the runs added for the analysis of the Fermi level (methods run: r²SCAN) used 13 vCPU-minutes.", "A calculation may also rest on runs that weren't added for it."]}}